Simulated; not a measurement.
{"formula": "GaNbO4", "space_group": "C2/m", "property": "point defect", "of": {"defect": "Ga on Nb's site"}, "method": {"name": "r²SCAN supercell at one k-point, searched from several starting structures in PBEsol, relaxed in VASP, given its energies by single points in our DFT code, corrected for its size, and set against HSE06's band edges", "program": "VASP 6.6.1 for the supercells' structures, with our DFT code for their energies, our DFT code for the band edges and the permittivity, our DFT code for the search for higher spins, and pydefect 0.10.1 for the correction", "known_error": "This sort of defect wasn't checked systematically, but donors' levels deeper than 0.1 eV were 0.4 eV from measured ones on average, and anion vacancies' 0.6 eV; formation energies were 0.5 eV off for Schottky and Frenkel pairs, nearly all in halides, and a like calculation of neutral oxygen vacancies was 0.8 eV off. All those tests but the oxygen vacancies' had VASP's energies for the supercells, and not our DFT code's. For those energies the cells weren't relaxed again in our DFT code, which would usually change the energies only slightly. A capture's relaxation and emission peak are more sensitive to that."}, "notes": ["Charges from +2 to −2 were calculated, in a supercell of 72 atoms whose images lie 9.5 Å apart. There, at one mean-value k-point, away from Γ, VASP relaxed 14 defect structures with PBEsol, and then, with r²SCAN, the best at each charge that the defect held. A relaxation stops, often at its first step in the second functional, once it is predicted to gain under 4 meV more in the first or 8 meV in the second, and that gain is counted. One that runs out of steps may have up to 50 meV left. The size correction (after Kumagai and Oba) uses a static permittivity of 11.7 to 18.9 by axis.", "The remaining notes are on the crystal's structure and ground state.", "In a wide-gap oxide of Ti, V, Nb, Ta, Mo or W, the gap in r²SCAN is typically 0 to 15% below the measured edge of absorption, by our tests."], "caution": "Some of these results are doubtful; see the notes after them.", "values": {"host_band_gap_eV": 5.12, "stable_charges": null, "transition_levels": [{"charges": "+2/+1", "above_valence_band_eV": 0.87, "below_conduction_band_eV": 4.25}, {"charges": "+1/0", "above_valence_band_eV": null, "below_conduction_band_eV": null}, {"charges": "0/-1", "above_valence_band_eV": null, "below_conduction_band_eV": null}, {"charges": "-1/-2", "above_valence_band_eV": 2.33, "below_conduction_band_eV": 2.79}], "formation_energy_with_fermi_level_at_valence_band_top_eV": {"+2": 1.14, "+1": 2.01, "0": null, "-1": 5.39, "-2": 7.72}, "formation_energy_with_fermi_level_in_mid_gap_eV": 2.6, "growth_for_these_energies": {"favours_the_defect": "most", "chemical_potentials_from_elements_at_0_K_eV": {"Ga": -3.57, "Nb": -7.43}, "in_equilibrium_with": ["O₂ gas at 1000 K and 1 bar", "solid Ga₂O₃ from the Materials Project"]}, "opposite_growth": {"chemical_potentials_from_elements_at_0_K_eV": {"Ga": -0.09, "Nb": -1.51}, "in_equilibrium_with": ["solid GaO from our own calculations", "solid Nb₁₂O₂₉ from the Materials Project"], "adds_to_formation_energy_eV": 2.44}, "unpaired_electrons": {"+2": 2, "+1": 1, "0": 0, "-1": 1, "-2": 0}, "capture_of_a_carrier": {"charge_before": -1, "captures": "electron", "zero_phonon_line_eV": 2.8, "relaxation_energy_eV": 1.28, "mean_phonon_energy_meV": 50, "huang_rhys_factor": 25.8, "classical_barrier_to_nonradiative_capture_eV": 0.45, "emission_peak_if_radiative_eV": 1.52, "emission_width_at_300_K_eV": 0.69}}, "structure": {"cell": {"a": 12.491, "b": 3.795, "c": 6.622, "beta": 107.9}, "sites": [["Ga", "4i", 0.1976, 0, 0.316], ["Nb", "4i", 0.1035, 0, 0.7323], ["O", "4i", 0.0543, 0, 0.3649], ["O", "4i", 0.1379, 0, 0.0162], ["O", "4i", 0.259, 0, 0.6454], ["O", "4i", 0.3621, 0, 0.2979]], "relaxed_in": "r²SCAN", "starting_structure": "a measured one from the Crystallography Open Database"}, "ground_state": {"method": "r²SCAN", "program": "our DFT code", "energy_above_hull_meV_per_atom": 0, "magnetic_order": "none"}, "notes_on_the_results": {"notes": ["Aligned by the mean electrostatic potential, HSE06's valence-band top lies 0.73 eV below r²SCAN's, and its conduction-band bottom 0.39 eV above r²SCAN's, whose gap is 4.00 eV with the supercell's settings. Unless it is said below, a deep level stays put while those edges move, so its depth changes by that edge's shift.", "The formation energies and levels are from single points in our DFT code with r²SCAN, at the same k-point, on the structures that VASP relaxed: the perfect cell's and the defect's at charges of +2, +1, 0, −1 and −2. The elements' energies are our DFT code's too, as the chemical potentials are. The structures, the spins, the orbitals that decide which states count and the relaxation that follows a capture are VASP's. So are r²SCAN's own gap and band edges above, and the energy by which the perfect crystal traps a carrier, which therefore compares only roughly with the energies here.", "At a charge of −2, it has 5 O at 1.79 to 2.18 Å, where Nb had 5 O at 1.80 to 2.19 Å. At a charge of −1, with one unpaired electron and 82% of the atoms' spin on one O, it has 6 O at 1.88 to 2.11 Å, where Nb had 5 O at 1.80 to 2.19 Å. At a charge of +1, with one unpaired electron and 91% of the atoms' spin on two O, it has 5 O at 1.88 to 1.95 Å, where Nb had 5 O at 1.80 to 2.19 Å (of which 1 O is now 2.37 Å away), and lies 0.6 Å off the site, and one O atom has moved 1.5 Å off its site. At a charge of +2, with two unpaired electrons and 90% of the atoms' spin on two O, it has 5 O at 1.84 to 2.19 Å, where Nb had 5 O at 1.80 to 2.19 Å (of which 1 O is now 2.91 Å away), and lies 0.6 Å off the site, and one O atom has moved 1.9 Å off its site.", "Where a closed shell's last filled and first empty orbitals lay close in energy and were at least partly localised, our DFT code relaxed it in r²SCAN both without spin and as a triplet. For the charge of +2, where they lay 0.13 eV apart, the triplet was then relaxed in VASP too, and there it lies 0.62 eV lower than the closed shell, and so takes its place. No state with opposed spins and no net moment was sought.", "At a charge of −1 the defect can capture an electron from the conduction-band bottom, which frees 2.80 eV. The atoms then move, by 2.3 amu^½ Å in mass-weighted distance, and give 1.28 eV to phonons, so the emission peaks at 1.52 eV. Of that relaxation, 0.39 eV is the correction for the cell's size, mostly for the ions' polarisation beyond it. The motion and its forces are only those within the cell. By the forces that set off that motion, the phonons' mean energy is 50 meV, and so the Huang–Rhys factor is 26. That makes the band 0.59 eV wide at half its height in the cold, and 0.69 eV at 300 K. The two states' parabolas cross 0.45 eV up, which is the classical barrier to capture without light. Any error in HSE06's gap passes into these energies. Stiff modes rule the phonons' mean energy, so the Huang–Rhys factor is a lower bound. The electron is taken from its band's edge, though by this method it first traps itself in this crystal, by 0.35 eV, which would lower the zero-phonon line by as much. In our tests in GaN, this method's emission peaks were 0.15 to 0.9 eV too low.", "The closed shell at a charge of 0 came out unstable beside a stable open one, from whose structure it wasn't started. So a lower form or spin of it may have been missed, and its energy and levels aren't settled.", "These numbers aren't settled, and are only for information. The charges that came out stable are +2, +1, −1 and −2. With the Fermi level at the valence-band top, the formation energy came out at 4.27 eV at a charge of 0. Counted from the valence-band top, the runs put the level (+1/−1) at 1.69 eV.", "O₂ is taken as no richer than at 1000 K and 1 bar, and all else is at 0 K. With the Fermi level less than 1.26 eV below the conduction-band bottom its energy is below zero, so it would form until it had pushed the Fermi level back.", "Its structure at a charge of 0 isn't described here, and may differ by bonds that are broken or made. Each charge's spin was chosen in PBEsol, unless a triplet was run as above, and at a k-point that splits degenerate levels, so a higher one may be the true one. Only the nearest neighbours are listed, so longer bonds may be left out. In such a compound of Nb, HSE06's gap may be too wide as well as too narrow, and the levels' depths err with it. The edges' error also passes into the formation energies of charged states, and of those with a shallow or localised carrier.", "The remaining notes are on the crystal's structure and ground state.", "The crystal's relaxation began in space group C2 with 12 atoms in the primitive cell, and ended within 0.03 Å of the higher symmetry of space group C2/m."]}, "run_times": {"this_property": ["Our DFT code, r²SCAN single point, 7 runs: from 6 s (12 atoms, 72 k-points) to 70 s (72 atoms, 1 k-point, spin-polarised, charged cell) on 4 vCPUs, summing to 4.5 min.", "Our DFT code, HSE06 single point with band energies (12 atoms, 36 k-points, bands at 6 k-points): 44 s on 16 vCPUs (AMD EPYC).", "Our DFT code, r²SCAN single point with band energies (12 atoms, 135 k-points, bands at 4 k-points): 9 s on 4 vCPUs (AMD EPYC).", "Our DFT code, r²SCAN DFPT Γ-point phonons, permittivity and Born charges with their ground state (12 atoms, 72 k-points, further k-points of its own for the field's response): 23 s on 16 vCPUs (AMD EPYC).", "pydefect, finite-size charge corrections, 18 runs: 2 to 3 s each on 4 vCPUs, summing to 44 s.", "Our DFT code, r²SCAN relaxation of a supercell's atoms, to compare its spins, 2 runs (72 atoms, 1 k-point): 1.8 min (4 steps) and 16 min (spin-polarised, 25 steps) on 4 vCPUs (Intel Xeon).", "Its runs, timed or not, include those on the perfect crystal, and any on an element, but not those behind its hull of competing phases."]}}